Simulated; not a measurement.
{"formula": "KEuPSe4", "space_group": "P2_1/m", "property": "the gap and the moments in a hybrid functional", "method": {"name": "a hybrid functional, starting from the crystal as relaxed in r²SCAN+rVV10", "program": "our DFT code", "settings": {"hybrid": "r2SCANh"}, "run_in": "r²SCANh", "as_run": ["Our DFT code calculated the crystal as relaxed in r²SCAN+rVV10, with no atom moved and in its magnetic order, in r²SCANh, which has 10% exact exchange at every range, with the rest of exchange and correlation from r²SCAN."], "in_general": "Bands and any moments are made self-consistent in the hybrid from the ground state's magnetic order, with atoms held and without spin–orbit coupling. The less a crystal screens, the more exact exchange it needs. In our tests against 125 nonmagnetic solids' measured gaps, HSE06 was mostly nearer where PBE0 gave under 5 eV, which averaged 0.5 too wide. PBE0 was nearer above. Beyond 6.5 eV both fell short. Our DFT code gives the levels and the moments, and our own scripts find the band edges among them.", "caveats": ["Those differ slightly, which adds to the error of any difference between the runs, and can by itself fail a check.", "With divalent europium a hybrid's gap can depend on the code. In HSE06, on the same structures of 18 such crystals, VASP's gap was 6 to about 75% narrower than that of our DFT code, with a median of 13%. The difference was mostly about 0.2 eV, so it matters most in narrow gaps. Our DFT code is probably nearer to HSE06's own result, since its all-electron and PAW gaps agreed within 3% in three such crystals, though no independent code has confirmed that."]}, "notes": ["Our DFT code calculated the crystal as relaxed in r²SCAN+rVV10, with no atom moved and in its magnetic order, in r²SCANh, which has 10% exact exchange at every range, with the rest of exchange and correlation from r²SCAN."], "structure": {"cell": {"a": 6.797, "b": 6.902, "c": 8.912, "beta": 107.77}, "sites": [["K", "2e", 0.2266, 0.25, 0.4308], ["Eu", "2e", 0.2715, 0.25, 0.9512], ["P", "2e", 0.702, 0.25, 0.8044], ["Se", "2e", 0.8787, 0.25, 0.0586], ["Se", "2e", 0.9021, 0.25, 0.6514], ["Se", "4f", 0.4938, 0.5042, 0.7583]], "relaxed_in": "r²SCAN+rVV10", "starting_structure": "a measured one from the Crystallography Open Database"}, "values": {"band_gap_by_r²SCANh_in_eV": 0.92}, "notes_on_the_results": {"notes": ["Band gap (r²SCANh): 0.92 eV, indirect. The least direct gap is 0.94 eV. That is in the zone of the magnetic cell, which is twice as large as the crystal's primitive cell and folds its bands. r²SCAN+rVV10's own gap is 0.16 eV, and direct. With divalent europium this gap depends on the code: VASP's is usually narrower than our DFT code's.", "Moments in r²SCANh: Eu 6.90 (6.83 before) μB, with a net moment of 0.00 μB per formula unit."]}, "run_times": {"this_calculation": ["Our DFT code, r²SCANh single point (28 atoms, 9 k-points, spin-polarised): 40 s on 32 vCPUs (AMD EPYC).", "Our DFT code, r²SCANh single point with band energies, 2 runs (28 atoms, 9 k-points, spin-polarised): 77 s (bands at 8 k-points) and 2.3 min (bands at 9 k-points) on 32 vCPUs (AMD EPYC).", "Our DFT code, PBEsol+U single point (28 atoms, 9 k-points, spin-polarised): 29 s on 4 vCPUs (Intel Xeon).", "Our DFT code, r²SCANh single point (28 atoms, 9 k-points, spin-polarised): 7.6 min on 32 vCPUs (Intel Xeon).", "Together these used 6.4 vCPU-hours."]}}